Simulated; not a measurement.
{"formula": "Rb2Cu2Si8O19", "space_group": "P2_1/m", "property": "magnetic ordering temperature, exchange couplings and magnons", "method": {"name": "r²SCAN+U (U = 3 eV on Cu) fit to collinear orders' energies, with a classical Monte Carlo", "program": "The DFT code and UppASD 6.0.2", "known_error": "Our tests had too few crystals with such spins to give its error."}, "notes": ["The couplings are from the energies of collinear orders, with the relaxed crystal held. 14 runs were made, in cells of up to 124 atoms. The k-meshes have 9 to 12 points.", "Without a U, this fit gave KCuF₃ five times its measured temperature, so with spins on Cu its temperatures may be far too high.", "The Curie–Weiss temperature is much rougher than an ordering temperature, and can have the wrong sign where couplings compete.", "A coupling's neighbours are the number of such pairs that an atom of its first site has, on average.", "With the same couplings, quantum spins S would have mean-field and Curie–Weiss temperatures (S + 1)/S times as large as these classical ones.", "With a U the couplings and magnons may still be too strong. Classical spins order too low, which can hide that in the temperature.", "The remaining notes are on the crystal's structure and ground state.", "In our tests on ten oxides and oxychlorides of divalent Cu, the gap in r²SCAN with a U missed measured ones by 0.4 eV on average, and was from 1.0 too narrow to 0.4 too wide.", "r²SCAN+U can choose the wrong magnetic order, or give one to a crystal that really has none."], "caution": "Some of these results are doubtful; see the notes after them.", "values": {"neel_temperature_K": null, "mean_field_temperature_K": null, "curie_weiss_temperature_K": -40, "model_keeps_the_order": true, "magnon_bandwidth_meV": null, "mean_spins_with_what_they_induce_μB": {"Cu": 1.0}, "chief_couplings": [{"pair": "Cu–Cu", "distance_Å": 3.04, "neighbours": 1, "spins": "opposed", "J_meV": -10.2}, {"pair": "Cu–Cu", "distance_Å": 4.07, "neighbours": 1, "spins": "opposed", "J_meV": -0.04}, {"pair": "Cu–Cu", "distance_Å": 4.34, "neighbours": 1, "spins": "opposed", "J_meV": -0.02}, {"pair": "Cu–Cu", "distance_Å": 5.19, "neighbours": 2, "spins": "parallel", "J_meV": -0.01}, {"pair": "Cu–Cu", "distance_Å": 6.84, "neighbours": 1, "spins": "opposed", "J_meV": 0.0}]}, "structure": {"cell": {"a": 9.832, "b": 8.41, "c": 11.517, "beta": 95.47}, "sites": [["Rb", "2e", 0.0314, 0.25, 0.5609], ["Rb", "2e", 0.399, 0.25, 0.0263], ["Cu", "4f", 0.3494, 0.0083, 0.5187], ["Si", "4f", 0.0689, 0.0649, 0.889], ["Si", "4f", 0.1552, 0.0688, 0.2846], ["Si", "4f", 0.3104, 0.562, 0.7754], ["Si", "4f", 0.4219, 0.5658, 0.2595], ["O", "2a", 0, 0, 0], ["O", "2e", 0.1096, 0.25, 0.9098], ["O", "2e", 0.1022, 0.25, 0.258], ["O", "2e", 0.6208, 0.25, 0.7619], ["O", "2e", 0.652, 0.25, 0.219], ["O", "4f", 0.0345, 0.5486, 0.227], ["O", "4f", 0.1845, 0.0268, 0.4187], ["O", "4f", 0.2107, 0.5283, 0.8786], ["O", "4f", 0.2504, 0.0046, 0.6528], ["O", "4f", 0.2904, 0.0426, 0.2125], ["O", "4f", 0.4567, 0.0247, 0.8236], ["O", "4f", 0.4696, 0.5244, 0.3936]], "relaxed_in": "r²SCAN+U (U = 3 eV on Cu)", "starting_structure": "a measured one from the Crystallography Open Database"}, "ground_state": {"method": "r²SCAN+U", "program": "dft", "energy_above_hull_meV_per_atom": 0, "magnetic_order": "antiferromagnetic"}, "notes_on_the_results": {"notes": ["They are fitted to E = −Σ J e·e over pairs of unit vectors, so a positive J favours parallel spins. There are 6 couplings, out to 11.2 Å, which take in those of longer bonds. Of the couplings, 1 is too small to tell from none, and taken as none. The fit misses the energies by 0.00 meV per spin, where those energies span 10 meV per spin.", "All of one atom's couplings add up to: Cu +10.2 meV. In such a sum each counts as positive where it favours this order. In the model, parallel spins lie 10 meV per spin above this order, with the structure held.", "This order isn't quite stable in the model, but cooling it in UppASD finds nothing that is lower by a thousandth of its energy.", "In a classical Monte Carlo (UppASD) it is disordered even at a twenty-fifth of the 40 K of mean field, so no ordering temperature or magnons are given. Its couplings of over a twentieth of the strongest join the spins only into small groups."]}, "run_times": {"this_property": ["r²SCAN+U single point, 14 runs (spin-polarised): from 24 s (62 atoms, 12 k-points) to 69 s (124 atoms, 9 k-points) on 16 vCPUs, summing to 11 min.", "UppASD, classical Heisenberg Monte Carlo temperature scan with the model's ground state and spin waves (4 spins and 12 couplings per cell, supercells of some thousands of spins): 11 s on 16 vCPUs (AMD EPYC).", "Together these used 3.1 vCPU-hours."]}}